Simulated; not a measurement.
{"formula": "La2FeSi3", "space_group": "Fmmm", "property": "Bader charges", "method": {"name": "r²SCAN, with Bader's analysis of the density", "program": "our DFT code", "known_error": "In our tests on over 100 crystals, our DFT code's and VASP's mean charges of an element differed by 0.01 e in the median, and by about 0.3 e at most, in perchlorates, where our DFT code's match a calculation with all the electrons."}, "notes": ["A Bader charge is not an oxidation state: in a salt it's usually smaller, and in an alloy it also counts how the atoms share the space.", "Our own script averages the atoms' charges, and gives any maximum of the density on a bond between two like atoms of a non-metal or metalloid to those atoms.", "Electrons between the atoms, as in an electride, count as an atom's unless the density has a maximum there.", "The remaining notes are on the crystal's structure and ground state.", "r²SCAN puts the magnetic metals Cr, Fe and Co too low in energy beside many of their compounds, so one that has been made can seem unstable, most of all where that element is among its competing phases.", "r²SCAN can give a metal moments that are too large, or that the real one lacks, and can choose the wrong order."], "structure": {"cell": {"a": 8.293, "b": 8.805, "c": 14.304}, "sites": [["La", "8f", 0.25, 0.25, 0.25], ["La", "8h", 0, 0.2466, 0], ["Fe", "8i", 0, 0, 0.3349], ["Si", "8i", 0, 0, 0.1705], ["Si", "16n", 0.2439, 0, 0.4151]], "relaxed_in": "r²SCAN", "starting_structure": "a guess, made by putting other elements into a known structure and scaling its cell"}, "values": {"mean_charges_e": {"La": 1.48, "Fe": -0.35, "Si": -0.87}, "mean_basin_volumes_Å3": {"La": 22.4, "Fe": 18.1, "Si": 22.6}}, "ground_state": {"method": "r²SCAN", "program": "our DFT code", "energy_above_hull_meV_per_atom": 5, "magnetic_order": "antiferromagnetic"}, "run_times": {"this_property": ["Our DFT code, r²SCAN single point with Bader charges (24 atoms, 180 k-points, spin-polarised): 32 s on 16 vCPUs (AMD EPYC)."]}}